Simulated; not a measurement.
{"formula": "Yb3TaO6", "space_group": "C2/m", "property": "relaxed structure and formation energy", "method": {"name": "r²SCAN", "program": "dft", "known_error": "On oxides and halides in our tests, it missed measured formation enthalpies by 0.07 eV per atom and volumes by 1% on average. Its competing phases and elements may have used any of our builds. Put on one zero, their energies agreed within 0.13 meV per atom in nine of ten, but about one magnetic run in fifty ended in another state."}, "notes": ["A learned potential took the relaxation's first steps, and DFT finished it. No distortion of lower symmetry was looked for, except any that an order of spins or orbitals brings, so the crystal may be unstable against one.", "The values with spin–orbit coupling rest on a further run, with no atom moved and the spins started along c. All the others leave it out.", "The hull is built from a list of measured and predicted phases of these elements, in the same method. Most of those were relaxed by a learned potential and then loosely by DFT, which in a few left the potential's cell as it was.", "In our tests the cohesive energies of 22 transition metals missed by 0.4 eV per atom on average, and a compound carries its elements' errors in proportion.", "The states at the Fermi level are averaged over about 0.1 eV.", "A label such as Yb1 counts that element's sites, in the structure's order.", "The formation energy is relative to fcc Yb, bcc Ta and O₂ molecules.", "r²SCAN binds trivalent Yb too weakly, by about 0.6 eV for each Yb atom beyond its usual error, and divalent YbCl₂ by 0.4, in our tests against measurement. It also puts Yb's filled 4f levels too high, which narrows the gap of a compound of divalent Yb or closes it.", "r²SCAN can give a metal moments that are too large, or that the real one lacks, and can choose the wrong order."], "caution": "Some of these results are doubtful; see the notes after them.", "values": {"formation_energy_eV_per_atom": -3.382, "energy_above_hull_meV_per_atom": 78, "cohesive_energy_eV_per_atom": 6.49, "band_gap_eV": 0.0, "states_at_fermi_level_per_eV_per_atom": 1.23, "unenhanced_sommerfeld_coefficient_mJ_per_K2_per_mol_of_atoms": 2.89, "density_g_per_cm3": 9.98, "volume_Å3_per_atom": 13.25, "magnetic_order": "ferromagnetic", "kind_of_order_is_decided_in_this_method": false, "net_moment_μB_per_formula_unit": 1.0, "formation_energy_with_spin_orbit_eV_per_atom": -3.389, "band_gap_with_spin_orbit_eV": 0.0, "states_at_fermi_level_with_spin_orbit_per_eV_per_atom": 1.62, "dimensions_of_bonding": 3, "is_polar": false, "nearest_neighbours_Å": {"Ta–O": 1.99, "Yb–O": 2.23}, "neighbours": {"Yb1": "6 O (4 at 2.23 and 2 at 2.33 Å) [YbO₆ octahedron, angles 84 to 96°]", "Yb2": "7 O (5 at 2.29 to 2.37 and 2 at 3.03 Å) [3 more O at 3.35 to 3.39 Å]", "Ta": "6 O (4 at 1.99 and 2 at 2.01 Å) [TaO₆ octahedron]", "O1": "1 Ta at 2.01 Å and 4 Yb (1 at 2.29, 1 at 2.33 and 2 at 3.03 Å)", "O2": "1 Ta at 1.99 Å and 3 Yb (1 at 2.23, 1 at 2.35 and 1 at 2.37 Å)"}, "shortest_distances_of_other_pairs_Å": {"Yb–Ta": 3.3, "Yb–Yb": 3.37}, "lowest_mixture_of_other_formulas": [{"formula": "Yb2Ta2O7", "space_group": "Fd-3m", "share_of_atoms": 0.508, "formation_energy_eV_per_atom": -3.288, "structure_is_by_analogy": true}, {"formula": "Yb3O4", "space_group": "Pnma", "share_of_atoms": 0.485, "formation_energy_eV_per_atom": -3.452, "structure_is_from": "the Materials Project"}, {"formula": "Ta", "space_group": "P-42_1m", "share_of_atoms": 0.008, "formation_energy_eV_per_atom": -0.01, "lies_below_the_elements_reference": true, "structure_is_from": "the Materials Project"}], "energy_above_that_mixture_meV_per_atom": -40}, "structure": {"cell": {"a": 9.788, "b": 5.748, "c": 5.664, "beta": 123.73}, "sites": [["Yb", "2a", 0, 0, 0], ["Yb", "4i", 0.2479, 0, 0.7137], ["Ta", "2d", 0, 0.5, 0.5], ["O", "4i", 0.2736, 0, 0.1413], ["O", "8j", 0.0755, 0.2598, 0.3435]], "relaxed_in": "r²SCAN", "before_relaxation": {"source": "a calculated one from the Alexandria database", "space_group": "C2/m", "cell": {"a": 9.852, "b": 5.771, "c": 5.657, "beta": 123.52}, "sites": [["Yb", "2a", 0, 0, 0], ["Yb", "4i", 0.2471, 0, 0.7039], ["Ta", "2d", 0, 0.5, 0.5], ["O", "4i", 0.2757, 0, 0.1359], ["O", "8j", 0.0785, 0.2614, 0.3485]]}}, "notes_on_the_results": {"notes": ["Through its 6 O, Yb1 shares edges with 6 Yb, and corners with 2 Yb (Yb–O–Yb 102°) and 6 Ta. Through its 7 O, Yb2 shares edges with 7 Yb and 3 Ta, and corners with 3 Yb and 1 Ta. Through its 6 O, Ta shares edges with 6 Yb, and corners with 8 Yb.", "The crystal lies 78 meV per atom above another structure of this formula, one built by analogy with a form of Ca₃WO₆, in space group R-3. That structure has a formation energy of −3.460 eV per atom and 14.0 Å³ per atom, and is listed with 20 atoms in its primitive cell. On its own mesh of k-points, that structure's gap is zero in r²SCAN (a full calculation may find another magnetic order, and a gap that differs by about 1 eV).", "The magnetic order is undecided, since the lowest states are too close to rank with confidence.", "Spin–orbit coupling's change in the states at the Fermi level is so large that it may come from a sharp peak in the density of states, and is then unreliable.", "With an open 4f shell on Yb, the crystal may really have a gap: in our tests r²SCAN left none in NaYbS₂, to which HSE06 gave 2.2 eV."]}, "run_times": {"relaxation_and_ground_state": ["The learned potential PET-MAD, first guess at the structure, which DFT may not use (10 atoms): 12 s on 4 vCPUs (AMD EPYC).", "r²SCAN single point, 9 runs (10 atoms): from 8 s (5×5×5 k-mesh, light settings) to 18 s (192 k-points, spin-polarised, light settings) on 4 vCPUs (AMD EPYC), summing to 1.9 min.", "r²SCAN single point, 10 runs (spin-polarised): from 11 s (20 atoms, 72 k-points, light settings) to 61 s (20 atoms, 420 k-points) on 16 vCPUs, summing to 4.5 min.", "r²SCAN relaxation (10 atoms, 300 k-points, spin-polarised, 6 steps): 28 s on 16 vCPUs (Intel Xeon).", "r²SCAN single point with band energies, 2 runs (10 atoms, 840 k-points, spin-polarised): 18 s (bands at 14 k-points) and 33 s (bands at 418 k-points) on 16 vCPUs (AMD EPYC).", "r²SCAN single point with density of states (10 atoms, 5×5×5 k-mesh, 10×10×10 k-mesh for the density of states, spin-polarised): 8 s on 16 vCPUs (AMD EPYC).", "r²SCAN+SOC single point with density of states (10 atoms, 5×5×5 k-mesh, 10×10×10 k-mesh for the density of states): 44 s on 16 vCPUs (Intel Xeon).", "Together these used 1.9 vCPU-hours."]}}